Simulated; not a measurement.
{"formula": "K2BrCl", "space_group": "R-3m", "property": "refractive index and optical absorption", "method": {"name": "r²SCAN+rVV10 by independent particles, moved to HSE06's gap, without excitons, local fields, phonons or spin–orbit coupling", "program": "dft", "known_error": "In our tests on 54 crystals with direct gaps over 1.2 eV, it missed the refractive index measured below the gap by 3% on average, while Abbe numbers were about a quarter too high, and absorption near the edge was often only half the measured."}, "notes": ["The onsets rest on HSE06's gap, which is too narrow in such halides, and leave out excitons, which lower a real edge and so take back part of that error. In our tests on five, that gap lay from 1.5 eV under the measured edge of absorption to 0.3 above it.", "The remaining notes are on the crystal's structure and ground state.", "The gap of a halide in r²SCAN+rVV10 is typically 25 to 35% too narrow, by our tests."], "caution": "Some of these results are doubtful; see the notes after them.", "values": {"refractive_index_at_long_wavelengths": 1.58, "electronic_permittivity": 2.5, "refractive_index_at_589_nm": 1.6, "birefringence_at_long_wavelengths": 0.001, "birefringence_at_589_nm": 0.001, "abbe_number": 43, "onset_of_direct_absorption_at_1_per_μm_eV": 5.89, "onset_above_band_gap_eV": 0.03, "onset_of_direct_absorption_at_10_per_μm_eV": 6.84, "direct_absorption_at_589_nm_per_μm": 0, "efficiency_of_an_ideal_solar_cell_0.5_μm_thick_by_direct_absorption_percent": 0.0}, "structure": {"cell": {"a": 4.515, "c": 22.138}, "sites": [["K", "6c", 0, 0, 0.2459], ["Br", "3a", 0, 0, 0], ["Cl", "3b", 0, 0, 0.5]], "relaxed_in": "r²SCAN+rVV10", "starting_structure": "a calculated one from the Materials Project"}, "ground_state": {"method": "r²SCAN+rVV10", "program": "dft", "energy_above_hull_meV_per_atom": 3, "magnetic_order": "none"}, "notes_on_the_results": {"notes": ["Every transition is moved up by 0.67 eV, which makes the least direct gap 5.86 eV, as in HSE06. That is also its band gap.", "The transition across r²SCAN+rVV10's least direct gap, at Γ, is allowed: its Kane energy 2|p|²/m is 3.57 eV, as a mean over polarisations (5.4 across c and 0.00 along c). That is summed over the 2 transitions within about 0.03 eV of the lowest.", "Some polarisation reaches 1 per μm at 5.88 eV, and at 6.07 eV all of them do, a spread of 0.19 eV. By axis, it is first reached at 5.88 eV across c and 6.07 eV along c.", "Up to 13 eV, the mean ε₂, smoothed by 0.1 eV, has peaks of 3.8 at 8.4 eV and 4.4 at 11.1 eV.", "Spin–orbit coupling, which is left out, narrows the least direct gap by 0.16 eV, and may move the onsets by as much."]}, "run_times": {"this_property": ["HSE06 single point (4 atoms, 32 k-points): 5 s on 16 vCPUs (AMD EPYC).", "r²SCAN+rVV10 single point with independent-particle optics (4 atoms, 108 k-points, 40 bands, k·p interpolation between the k-points): 19 s on 4 vCPUs (AMD EPYC).", "r²SCAN+rVV10 single point with independent-particle optics (4 atoms, 108 k-points, 1 k-point for the optics, 13 empty bands): 10 s on 4 vCPUs (AMD EPYC).", "Together these used 3.3 vCPU-minutes."]}}